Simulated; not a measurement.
{"formula": "ZnMo2O7", "space_group": "P2_1", "property": "point defect", "of": {"defect": "F on O's site", "site": ["O", "2a", 0.2543, 0.7882, 0.409]}, "method": {"name": "HSE06 supercell at one k-point, with the atoms held where r²SCAN left them after a search in PBEsol, and corrected for its size", "program": "VASP 6.6.1, with our DFT code for the band gap and the permittivities, and pydefect 0.10.1 for the correction"}, "notes": ["Only the nearest neighbours are listed, so longer bonds may be left out.", "In such a compound of Mo, HSE06's gap may be too wide as well as too narrow, and the levels' depths err with it.", "The remaining notes are on the crystal's structure and ground state.", "In a wide-gap oxide of Ti, V, Nb, Ta, Mo or W, the gap in r²SCAN is typically 0 to 15% below the measured edge of absorption, by our tests."], "caution": "Some of these results are doubtful; see the notes after them.", "values": {"host_band_gap_eV": 4.85, "stable_charges": [1, 0], "transition_levels": [{"charges": "+1/0", "above_valence_band_eV": 3.43, "below_conduction_band_eV": 1.43}]}, "structure": {"cell": {"a": 5.303, "b": 8.843, "c": 7.757, "beta": 84.76}, "sites": [["Zn", "2a", 0.148, 0, 0.3988], ["Mo", "2a", 0.3249, 0.4749, 0.8893], ["Mo", "2a", 0.3853, 0.6155, 0.3385], ["O", "2a", 0.0248, 0.5058, 0.8195], ["O", "2a", 0.1965, 0.4894, 0.4658], ["O", "2a", 0.2543, 0.7882, 0.409], ["O", "2a", 0.3099, 0.0889, 0.5983], ["O", "2a", 0.4023, 0.2853, 0.8654], ["O", "2a", 0.3266, 0.5333, 0.1191], ["O", "2a", 0.4558, 0.0772, 0.244]], "relaxed_in": "r²SCAN", "starting_structure": "a calculated one from the Alexandria database"}, "ground_state": {"method": "r²SCAN", "program": "our DFT code", "energy_above_hull_meV_per_atom": 52, "magnetic_order": "none"}, "notes_on_the_results": {"notes": ["Charges from +1 to −1 were calculated, in a supercell of 60 atoms whose images lie 9.8 Å apart. There, at one mean-value k-point, away from Γ, VASP relaxed 14 defect structures with PBEsol, and then, with r²SCAN, the best at each charge that the defect held. A relaxation stops, often at its first step in the second functional, once it is predicted to gain under 4 meV more in the first or 8 meV in the second, and that gain is counted. One that runs out of steps may have up to 50 meV left. The size correction (after Kumagai and Oba) uses a static permittivity of 6.3 to 8.3 by axis. Of three sites it is on the one that is lowest at a charge of +1, by 0.25 and 0.65 eV in PBEsol. Its other charges were started only there, and on another site its levels may differ. Of the seven sites that O has, only three were calculated.", "VASP then ran HSE06 on three of the defect's structures and on the perfect cell, with the atoms held. Those are the states that were stable in r²SCAN or might become so, and the hybrid hasn't tested any other charge. The valence-band top is the perfect cell's highest level, moved by r²SCAN's step from its k-point to the true top, and the gap of 4.9 eV is HSE06's by our DFT code.", "As the Fermi level rises through the gap, the defect's charge goes from +1 to 0. (+1/0) lies 3.43 eV above the valence-band top and 1.43 eV below the conduction-band bottom. No negative state was found to be stable in the gap (though the crossing (0/−1) lies only 0.10 eV inside the conduction band).", "Counting from the valence-band top, the study from r²SCAN's energies, in the same gap, has (+1/0) at 3.51 eV; (0/−1) at 4.60 eV.", "At a charge of +1, it has 1 Mo at 1.94 Å and 1 Zn at 2.09 Å, where O had 1 Mo at 1.74 Å and 1 Zn at 1.96 Å, and lies 0.4 Å off the site. At a charge of 0, with one unpaired electron and 70% of the atoms' spin on one Mo, it has 1 Mo at 1.99 Å and 1 Zn at 2.03 Å, where O had 1 Mo at 1.74 Å and 1 Zn at 1.96 Å, and lies 0.4 Å off the site.", "At a charge of −1, HSE06 leaves a force of 1.0 eV/Å, net of any in the perfect cell, on an atom of a localised state that misses being stable by 0.10 eV, so that state might gain up to some tenths of an eV by relaxing.", "The remaining notes are on the crystal's structure and ground state.", "The crystal's relaxation moved far from the starting structure."], "on_the_method": {"known_error": "Twenty donors' levels were 0.13 eV from measured ones on average, but the eight deeper than 0.1 eV were 0.3 off and the worst 1.2."}}, "run_times": {"this_property": ["Our DFT code, r²SCAN single point (20 atoms, 36 k-points): 18 s on 4 vCPUs (AMD EPYC).", "Our DFT code, HSE06 single point with band energies (20 atoms, 20 k-points, bands at 4 k-points): 2.8 min on 16 vCPUs (Intel Xeon).", "Our DFT code, r²SCAN single point with band energies (20 atoms, 60 k-points, bands at 4 k-points): 26 s on 4 vCPUs (AMD EPYC).", "Our DFT code, r²SCAN DFPT Γ-point phonons, permittivity and Born charges with their ground state (20 atoms, 36 k-points, further k-points of its own for the field's response): 78 s on 16 vCPUs (AMD EPYC).", "pydefect, finite-size charge corrections, 15 runs: 2 to 3 s each on 4 vCPUs, summing to 34 s.", "Its runs, timed or not, include those on the perfect crystal, and the semilocal search for the defect's structures."]}}